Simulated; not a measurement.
{"formula": "ScAgPo2", "space_group": "P-3m1", "property": "refractive index and optical absorption", "method": {"name": "r²SCAN+rVV10 by independent particles, moved to HSE06's gap, without excitons, local fields, phonons or spin–orbit coupling", "program": "dft", "known_error": "In our test on PbTe, whose gap spin–orbit coupling nearly closes, this method falsely made it a solar cell of 28% efficiency."}, "notes": ["If p, d or f levels of Po form a band edge, spin–orbit coupling mixes them, which can shrink the spread between polarisations.", "The onsets share the error of HSE06's gap. We have no test against measurement on compounds of Po or At, and in our tests on 56 of Tl, Pb or Bi, HSE06 without spin–orbit coupling missed the measured gap by 0.5 eV on average, and was usually too wide.", "The remaining notes are on the crystal's structure and ground state.", "Nearly all the compounds of Po from which the hull is built are copies of like elements' compounds, so a missing competing phase is likelier than usual.", "Without spin–orbit coupling, the gap in r²SCAN+rVV10 of a compound of Pb, Bi or Po can be far wider than the real one, as it is in PbTe and Bi₂Te₃.", "With spin–orbit coupling a gap in r²SCAN+rVV10 is usually too narrow, so it needn't be nearer the real one than the gap without."], "caution": "Some of these results are doubtful; see the notes after them.", "structure": {"cell": {"a": 4.32, "c": 6.978}, "sites": [["Sc", "1a", 0, 0, 0], ["Ag", "1b", 0, 0, 0.5], ["Po", "2d", "1/3", "2/3", 0.2471]], "relaxed_in": "r²SCAN+rVV10", "starting_structure": "a calculated one, made by putting other elements into a structure from the Materials Project or the Crystallography Open Database, with its cell estimated from like compounds, by learned potentials and a fit to DFT's volumes"}, "values": {"refractive_index_at_long_wavelengths": 3.87, "electronic_permittivity": 15.0, "refractive_index_at_589_nm": 3.98, "refractive_index_at_589_nm_by_polarisation": {"across c": 3.82, "along c": 4.33}, "birefringence_at_long_wavelengths": 0.222, "birefringence_at_589_nm": 0.504, "abbe_number": null, "onset_of_direct_absorption_at_1_per_μm_eV": 1.25, "onset_above_band_gap_eV": 0.55, "onset_of_direct_absorption_at_10_per_μm_eV": 1.48, "direct_absorption_at_589_nm_per_μm": 46, "efficiency_of_an_ideal_solar_cell_0.5_μm_thick_by_direct_absorption_percent": 14.5}, "ground_state": {"method": "r²SCAN+rVV10", "program": "dft", "energy_above_hull_meV_per_atom": 36, "magnetic_order": "none"}, "notes_on_the_results": {"notes": ["Spin–orbit coupling takes much of HSE06's gap, so this spectrum, which lacks it, may be far from the real one.", "Every transition is moved up by 0.37 eV, which makes the least direct gap 1.24 eV, as in HSE06. The band gap in HSE06 is 0.71 eV, and without phonons nothing is absorbed between the two.", "The transition across r²SCAN+rVV10's least direct gap, at A, is allowed: its Kane energy 2|p|²/m is 4.43 eV, as a mean over polarisations (6.6 across c and 0.00 along c). That is summed over the 2 transitions within about 0.03 eV of the lowest. Another strong transition lies only 0.04 eV higher, and isn't counted.", "Some polarisation reaches 1 per μm at 1.25 eV, and at 1.44 eV all of them do, a spread of 0.20 eV. By axis, it is first reached at 1.25 eV across c and 1.44 eV along c.", "Up to 8 eV, the mean ε₂, smoothed by 0.1 eV, has peaks of 18 at 1.9 eV and 18 at 3.2 eV.", "Light of 589 nm lies above the direct gap, so the index there is the real part of a complex one, which we haven't tested and which can change fast with the wavelength. The mean index doesn't rise from 656 nm to 486, where it is 4.53 and 3.49, so it has no Abbe number.", "Sunlight (AM1.5G) offers 60.2 mA/cm² above the band gap of 0.71 eV, of which a film 500 nm thick on a mirror, with no reflection at its front, absorbs 37.4 by direct transitions. With only the radiative loss of a perfect absorber with that gap, a film's efficiency would be 14.5%. With so indirect a gap a real film also absorbs with a phonon's help, as silicon does, and could be far more efficient.", "Spin–orbit coupling, which is left out, leaves little or no band gap, and may move the onsets too. A solar cell's efficiency could be far from this one.", "The remaining notes are on the crystal's structure and ground state.", "Spin–orbit coupling takes the ground state's density of states at the Fermi level from 0.00 to 0.14 per eV per atom."]}, "run_times": {"this_property": ["HSE06 single point with band energies (4 atoms, 196 k-points, bands at 7 k-points): 29 s on 16 vCPUs (Intel Xeon).", "r²SCAN+rVV10 single point with independent-particle optics, 2 runs (4 atoms, 320 k-points): 23 s (1 k-point for the optics, 12 empty bands) and 10 min (26 empty bands, k·p interpolation between the k-points) on 4 vCPUs (Intel Xeon).", "Together these used 49 vCPU-minutes."]}}